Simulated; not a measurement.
{"material": "amorphous Sn₇₈Zn₁₅Ga₇ oxide", "nominal_atomic_percent": {"Ga": 2.49, "O": 64.48, "Sn": 27.71, "Zn": 5.33}, "how_its_cells_were_made": "The learned potential PET-MAD-S 1.6 cooled 6 melts of about 100 atoms (starting temperature 3200 to 3600 K) at 70 to 79 K/ps, with its pressure corrected to DFT's, to 45% of their starting temperature, and then to 300 K in a few ps. VASP, in r²SCAN+rVV10 without spin, then relaxed each glass's atoms and volume at 0 K. Springs kept the hot anions from pairing. So fast a quench leaves more disorder than a real glass has, and the composition may really crystallise or unmix.", "cell": "Number 1 of 6. One cell's values scatter about the glass's.", "atoms_in_the_cell": {"Ga": 2, "O": 64, "Sn": 28, "Zn": 5}, "structure": {"method": "A learned potential's quench, last relaxed in r²SCAN+rVV10 by our DFT code.", "cubic_cell_side_angstrom": 10.751, "positions_angstrom": {"Ga": [[5.67, 1.41, 10.04], [1.78, 4.8, 4.5]], "O": [[5.19, 8.42, 5.61], [8.91, 8.09, 2.61], [9.95, 0.7, 9.4], [6.71, 6.72, 3.67], [9.68, 1.14, 6.77], [7.38, 10.35, 5.69], [0.29, 4.08, 5.3], [3.63, 10.42, 5.73], [6.62, 1.97, 0.78], [4.13, 6.92, 3.44], [10.24, 9.62, 0.32], [7.32, 0.82, 9.19], [4.3, 1.59, 8.87], [0.23, 4.49, 2.26], [6.09, 9.45, 2.97], [1.53, 6.53, 3.97], [5.48, 1.37, 6.34], [1.49, 5.7, 8.22], [1.88, 8.09, 6.39], [2.54, 3.03, 7.42], [6.39, 4.2, 9.89], [0.57, 7.86, 2.06], [5.36, 4.32, 7.12], [1.15, 0.15, 2.37], [1.23, 3.59, 10.42], [4.81, 0.06, 0.37], [7.47, 7.45, 6.69], [3.96, 6.91, 7.31], [1.53, 0.68, 7.52], [0.23, 8.53, 8.52], [3.02, 9.09, 1.12], [9.01, 3.58, 10.06], [5.44, 9.5, 8.57], [3.61, 0.6, 3.16], [10.56, 3.33, 7.97], [10.58, 1.77, 4.31], [7.33, 9.68, 0.76], [7.46, 2.95, 7.6], [2.24, 1.73, 5.28], [3.37, 2.48, 1.12], [9.8, 7.3, 5.86], [8.45, 3.14, 2.23], [7.59, 4.92, 6.03], [5.3, 3.73, 4.24], [10.74, 6.24, 10.73], [8.19, 2.53, 4.87], [2.97, 5.82, 1.19], [5.5, 7.59, 0.67], [9.05, 5.79, 8.43], [10.68, 9.86, 4.48], [9.29, 5.56, 3.68], [5.64, 4.8, 1.48], [8.72, 0.18, 2.89], [3.73, 4.46, 9.51], [1.89, 0.87, 10.4], [8.18, 9.06, 8.53], [3.1, 5.32, 5.65], [6.04, 1.22, 3.7], [2.51, 8.86, 3.93], [2.63, 3.74, 3.29], [3.6, 7.2, 9.79], [8.06, 6.08, 1.1], [6.17, 6.52, 8.92], [2.68, 9.4, 9.03]], "Sn": [[9.0, 2.19, 8.52], [3.46, 4.82, 7.56], [7.12, 4.91, 8.12], [10.69, 4.78, 9.42], [9.7, 3.54, 3.71], [9.97, 6.32, 1.82], [1.97, 0.01, 4.28], [6.85, 0.44, 2.09], [9.0, 0.63, 4.91], [5.72, 7.86, 7.51], [8.59, 10.12, 10.09], [2.54, 7.49, 2.32], [3.5, 1.24, 7.01], [6.46, 3.15, 5.72], [2.89, 0.44, 1.29], [0.94, 10.43, 9.17], [4.35, 8.98, 10.32], [8.14, 6.51, 5.0], [9.29, 7.65, 7.75], [2.13, 7.59, 8.33], [3.4, 7.4, 5.26], [5.46, 10.32, 4.75], [4.84, 5.71, 10.6], [0.64, 2.35, 6.38], [2.04, 4.05, 1.42], [10.28, 9.64, 2.34], [6.99, 7.81, 2.0], [7.49, 4.03, 0.8]], "Zn": [[0.56, 7.98, 4.93], [5.25, 5.37, 3.3], [4.21, 2.5, 3.24], [2.79, 2.62, 9.7], [6.72, 0.08, 7.48]]}}, "density": {"method": "The volume that VASP's r²SCAN+rVV10 gave after the learned potential's quench.", "known_error": "It was 4% from the measured density (root mean square) in 45 oxide glasses and dense films.", "g_per_cm3": 6.43}, "thermal_conductivity": {"method": "Calculated by the harmonic theory of Allen and Feldman, in r²SCAN+rVV10 without spin, by our plane-wave PAW DFT code. That relaxed the cell's atoms again at its volume, to 0.003 eV/Å, and found its force constants by perturbation theory, at 500 eV and Γ. They were interpolated to 4×4×4 wavevectors, with the long-ranged forces of the Born charges. A mode's diffusivity sums its couplings to the others by the heat flux, and we gave that sum's delta function a Gaussian's standard deviation of 1.1 meV, which is four spacings of the lower half of the modes. The modes have Bose–Einstein statistics, and the structure is frozen at every temperature. Anharmonicity, the long free paths of sound waves, any electrons' heat and a film's interfaces are left out.", "known_error": "It usually reads low, and it failed its check on films. For about 55 bulk oxide glasses at room temperature, it gave a median 0.8 of the measured value, and 0.65 to 1.1 for eight in ten. About a quarter of those were measured as diffusivities, which we multiplied by our own heat capacities. For 19 oxide and nitride films the median was 0.8 too, but that range was 0.5 to 1.6, and it predicted the changes between one laboratory's films no better than assuming none. In–Zn and In–Ga–Zn oxides read 0.45 to 0.75, and no oxide of Hf or Zr could be checked. Other temperatures are nearly unchecked, and the cold values can be much lower still, as Si₃N₄'s was at 100 K.", "at_300_k_w_per_m_k": 0.822, "along_x_y_and_z_at_300_k_w_per_m_k": [0.826, 0.799, 0.842], "by_temperature_w_per_m_k": {"100 K": 0.438, "150 K": 0.59, "200 K": 0.696, "250 K": 0.77, "300 K": 0.822, "400 K": 0.887, "500 K": 0.923, "600 K": 0.944}}, "dielectric_response": {"method": "Perturbation theory in r²SCAN+rVV10 by our DFT code, on a shifted 2×2×2 mesh, with the ions' part from the harmonic modes at Γ. One soft mode can dominate that part in a cell.", "known_error": "These weren't themselves checked against measurements. In 356 oxide cells both constants were a median 2% above those of a method in VASP, whose static constant erred by about 25% against measured oxides. That one was 1.6 to 1.8 times too high for five of nine films with much La or Zr, and only 0.4 to 0.6 of the four highest measured constants, those of Nb₂O₅, SrTa₂O₆, LaLuO₃ and a bismuth borate.", "electronic_dielectric_constant": 4.3, "static_dielectric_constant": 14.6, "mean_born_charges_e": {"Ga": 3.03, "O": -2.08, "Sn": 4.13, "Zn": 2.29}}, "run_times": ["r²SCAN+rVV10 relaxation, perturbation theory with a field and Allen–Feldman sums in our DFT code (99 atoms): 639 s on 16 vCPUs (AMD EPYC)."]}